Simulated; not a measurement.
{"formula": "LaCoZn2", "space_group": "Cmcm", "property": "surface energy and work function", "of": {"face": "(1 0 0)", "termination": "LaCoZn2, with LaCoZn2 at 1.97 Å beneath it as cut"}, "method": {"name": "r²SCAN on a slab", "program": "dft", "known_error": "In our r²SCAN tests on four faces of Fe and Ni, work functions were 0.25 to 1.0 eV too low, and Fe's mean surface energy matched measurement; other magnets' are untested."}, "notes": ["The slab was started in the crystal's magnetic order, and no other was tried at the face.", "The surface stress is rough: in our test on one face of a metal, it went from 0.8 to 1.9 N/m with the mesh and the thickness.", "The moments are sizes, for each element's outermost atoms, however deep those lie. Each is within a sphere whose radius is about 0.4 of its atom's shortest bond, so a change in that bond at the face changes the value by that alone.", "The slab is bare and stoichiometric. A learned potential (PET-OMat) chose its cut and starting positions, from which r²SCAN relaxed it. A reconstruction may have been missed, and no other thickness was tried.", "The remaining notes are on the crystal's structure and ground state.", "r²SCAN puts the magnetic metals Cr, Fe and Co too low in energy beside many of their compounds, so one that has been made can seem unstable, most of all where that element is among its competing phases.", "r²SCAN can give a metal moments that are too large, or that the real one lacks, and can choose the wrong order."], "caution": "The crystal's structure or ground state is in some doubt; see the notes after the results.", "values": {"surface_energy_J_per_m2": 1.18, "work_function_eV": 3.37, "tensile_surface_stress_averaged_over_directions_N_per_m": 0.6, "outer_atoms_move_out_from_slab_middle_A": {"La": 0.03, "Co": -0.27, "Zn": -0.1}, "moment_within_spheres_of_topmost_atoms_μB": {"Co": 0.86}, "their_moment_within_spheres_in_the_crystal_μB": {"Co": 1.09}}, "structure": {"cell": {"a": 3.95, "b": 9.792, "c": 7.676}, "sites": [["La", "4c", 0, 0.0495, 0.25], ["Co", "4c", 0, 0.7941, 0.25], ["Zn", "8f", 0, 0.3331, 0.0485]], "relaxed_in": "r²SCAN", "starting_structure": "a calculated one from the Alexandria database", "slab": {"atoms": 48, "thickness_A": 11.8, "surface_cell": {"a": 7.68, "b": 9.79, "gamma": 90.0}}}, "ground_state": {"method": "r²SCAN", "program": "dft", "energy_above_hull_meV_per_atom": 91, "magnetic_order": "antiferromagnetic", "kind_of_order_is_decided_in_this_method": false}, "notes_on_the_results": {"notes": ["The cut breaks 21.3 La–Zn (3.24 to 3.28 Å), 10.6 Co–Zn (2.54 Å), 5.3 La–Co (3.10 Å), 5.3 La–La (3.95 Å) and 5.3 Zn–Zn (2.67 Å) bonds per nm², for the two new faces together.", "The remaining notes are on the crystal's structure and ground state.", "The magnetic order is undecided, since the lowest states are too close to rank with confidence."]}, "run_times": {"this_property": ["The learned potential PET-OMat, first guess at the structure, which DFT may not use (16 atoms): 15 s on 4 vCPUs (AMD EPYC).", "The learned potential PET-OMat, screening and relaxations of candidate slabs, 3 runs (at most 96 atoms): from 40 s (1 face) to 7.4 min (13 faces) on 16 vCPUs (AMD EPYC), summing to 9.4 min.", "r²SCAN relaxation in a fixed cell, 3 runs (spin-polarised, cell with vacuum): from 87 s (32 atoms, 50 k-points, 5 steps) to 5.7 min (48 atoms, 20 k-points, 6 steps) on 16 vCPUs (Intel Xeon), summing to 8.7 min.", "r²SCAN single point, 6 runs (spin-polarised): from 62 s (16 atoms, 756 k-points) to 5.7 min (48 atoms, 48 k-points, cell with vacuum) on 16 vCPUs (Intel Xeon), summing to 12 min.", "Together these used 8.1 vCPU-hours.", "These runs were for 3 cuts of its faces together."]}}